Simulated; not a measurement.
{"formula": "K3YSi2O7", "space_group": "P6_3/mmc", "property": "dielectric response", "method": {"name": "r²SCAN perturbation theory, at 0 K", "program": "dft", "known_error": "In our tests against measurements, in r²SCAN, electronic permittivities of main-group and closed-shell compounds were typically 4% too high (65 crystals)."}, "notes": ["The indices and the reflectance, at normal incidence, hold well below the gap and above the vibrations, and the polarisability is by Clausius and Mossotti's relation. A single permittivity is a mean over directions, and the single index and the reflectance follow from the mean electronic permittivity. The principal indices are listed lowest first, and the birefringence is their spread.", "Tensors have x along a and y in the plane of a and b, and a Born tensor is that of the atom at its site's listed position, with a row for each direction of the field. An element's sites are numbered in the structure's order.", "The listed frequencies are harmonic, at Γ and transverse, with each degenerate set given once, and a negative one is imaginary. Stability away from Γ wasn't calculated.", "The remaining notes are on the crystal's structure and ground state.", "The gap in r²SCAN is typically 20 to 30% too narrow, by our tests."], "values": {"static_permittivity": null, "electronic_permittivity": 2.61, "ionic_permittivity": null, "refractive_index": 1.61, "principal_refractive_indices": [1.607, 1.618, 1.618], "birefringence": 0.011, "reflectance_below_the_gap": 0.055, "electronic_polarisability_Å3_per_formula_unit": 17.0, "static_permittivity_tensor": null, "electronic_permittivity_tensor": [[2.62, 0, 0], [0, 2.62, 0], [0, 0, 2.58]], "born_charges_e": [{"site": "K1", "mean": 1.17, "tensor": [[1.03, 0, 0], [0, 1.03, 0], [0, 0, 1.43]]}, {"site": "K2", "mean": 1.13, "tensor": [[1.23, 0, 0], [0, 1.23, 0], [0, 0, 0.93]]}, {"site": "Y", "mean": 3.85, "tensor": [[3.99, 0, 0], [0, 3.99, 0], [0, 0, 3.58]]}, {"site": "Si", "mean": 3.24, "tensor": [[3.11, 0, 0], [0, 3.11, 0], [0, 0, 3.51]]}, {"site": "O1", "mean": -2.02, "tensor": [[-1.16, 0, 0], [0, -1.16, 0], [0, 0, -3.73]]}, {"site": "O2", "mean": -1.96, "tensor": [[-1.42, 0, 0], [0, -2.75, -0.66], [0, -0.57, -1.7]]}], "infrared_active_frequencies_cm-1": [82, 122, 139, 151, 174, 233, 276, 349, 456, 511, 874, 925, 1051], "permittivity_that_each_adds": null, "other_optical_frequencies_cm-1": [-45, 62, 95, 96, 99, 115, 119, 125, 125, 137, 142, 143, 150, 152, 171, 174, 185, 219, 242, 311, 334, 367, 371, 405, 485, 487, 511, 512, 641, 648, 925, 929, 930, 937, 959, 971, 1106], "highest_polar_longitudinal_frequency_cm-1": 1107}, "structure": {"cell": {"a": 5.775, "c": 14.102}, "sites": [["K", "2b", 0, 0, 0.25], ["K", "4f", "1/3", "2/3", 0.5882], ["Y", "2a", 0, 0, 0], ["Si", "4f", "1/3", "2/3", 0.133], ["O", "2c", "1/3", "2/3", 0.25], ["O", "12k", 0.1795, 0.359, 0.0965]], "relaxed_in": "r²SCAN", "starting_structure": "a calculated one from the Materials Cloud three-dimensional crystals database, as copied in the data set Massive Atomic Diversity"}, "ground_state": {"method": "r²SCAN", "program": "dft", "energy_above_hull_meV_per_atom": 0, "magnetic_order": "none"}, "notes_on_the_results": {"notes": ["The static permittivity is too unsure to count as a result. A vibration at Γ is imaginary, at 45i cm⁻¹, so in r²SCAN the crystal would distort, unless zero-point motion or heat holds it. The ions' response holds only at a minimum. Moving the atoms along the vibration at 45i cm⁻¹ would lower the space group to Cmcm, or further, depending on how its components are combined. As calculated, the static permittivity would be 8.33 in the plane of a and b and 7.17 along c, with a mean of 7.94.", "The lowest optical vibration's kinetic energy is 68% O and 29% K, and the highest one's 78% O and 22% Si.", "By site, the lowest vibration's kinetic energy is 52% O2, 24% K1 and 17% O1.", "The structure's symmetry forbids piezoelectricity."]}, "run_times": {"this_property": ["r²SCAN DFPT Γ-point phonons, permittivity and Born charges with their ground state (26 atoms, 32 k-points, further k-points of its own for the field's response): 46 s on 16 vCPUs (AMD EPYC)."]}}